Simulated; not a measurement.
{"formula": "Sr3ZnNb2O9", "space_group": "P-3m1", "property": "surface energy and band edges", "of": {"face": "(0 1 -1 1)", "terminations": ["Sr2O2 (out of Sr3O3), with ZnNb2O6 at 2.00 Å beneath it as cut", "SrO (out of Sr3O3), with ZnNb2O6 at 1.98 Å beneath it as cut"]}, "method": {"name": "r²SCAN on a slab, with HSE06 for the band edges that are marked so", "program": "dft", "known_error": "In our tests on ten faces, ionisation energies were on average 0.4 eV off in HSE06 and 0.8 in r²SCAN, and up to 1.1 and 1.7 too low (MgO), and seven faces' affinities 0.3 and 0.4 eV off on average, and up to 0.9 and 1.2; the surface energy is untested."}, "notes": ["The cut shares one plane's atoms unevenly between the two sides, and a face that ends in a whole plane can have very different values.", "The cut breaks 33.1 Sr–O (2.82 to 2.85 Å), 4.1 Zn–O (2.06 Å) and 2.1 Nb–O (2.06 Å) bonds per nm², for the two new faces together.", "The slab's two sides differ, so its energy and stress are their means, and any pair of numbers is in the order of the terminations.", "The slab is bare and stoichiometric. A learned potential (PET-OMat) chose its cut and starting positions, from which r²SCAN relaxed it, with its middle held. A reconstruction may have been missed.", "The remaining notes are on the crystal's structure and ground state.", "In a wide-gap oxide of Ti, V, Nb, Ta, Mo or W, the gap in r²SCAN is typically 0 to 15% below the measured edge of absorption, by our tests."], "caution": "Some of these results are doubtful; see the notes after them.", "values": {"mean_surface_energy_J_per_m2": 1.06, "ionisation_energy_eV": [4.22, 4.71], "electron_affinity_eV": [0.96, 1.45], "ionisation_energy_hse06_eV": [5.01, 5.49], "electron_affinity_hse06_eV": [0.66, 1.14], "mean_tensile_surface_stress_averaged_over_directions_N_per_m": 1.1, "outer_atoms_move_out_from_slab_middle_A": [{"Sr": -0.36, "O": -0.06}, {"O": 0.13, "Sr": -0.34}]}, "structure": {"cell": {"a": 5.671, "c": 6.971}, "sites": [["Sr", "1a", 0, 0, 0], ["Sr", "2d", "1/3", "2/3", 0.3349], ["Zn", "1b", 0, 0, 0.5], ["Nb", "2d", "1/3", "2/3", 0.8208], ["O", "3e", 0.5, 0, 0], ["O", "6i", 0.1697, 0.8303, 0.6733]], "relaxed_in": "r²SCAN", "starting_structure": "a calculated one from the Materials Project", "slab": {"atoms": 75, "thickness_A": 20.1, "surface_cell": {"a": 5.67, "b": 8.99, "gamma": 108.4}}}, "ground_state": {"method": "r²SCAN", "program": "dft", "energy_above_hull_meV_per_atom": 0, "magnetic_order": "none"}, "notes_on_the_results": {"notes": ["Relaxed in a learned potential, the crystal itself gains a little by distorting, which may have lowered this surface energy by up to 0.05 J/m².", "Another cut of this face gives 1.19 J/m², as the mean of its two sides."]}, "run_times": {"this_property": ["The learned potential PET-OMat, first guess at the structure, which DFT may not use (15 atoms): 10 s on 4 vCPUs (Intel Xeon).", "The learned potential PET-OMat, screening and relaxations of candidate slabs, 4 runs (at most 128 atoms): from 2.1 min (1 face) to 14 min (13 faces) on 16 vCPUs, summing to 24 min.", "r²SCAN single point, 19 runs (cell with vacuum): from 20 s (60 atoms, 4 k-points) to 3.5 min (150 atoms, 8 k-points) on 16 vCPUs, summing to 23 min.", "r²SCAN single point, 3 runs: from 37 s (15 atoms, 90 k-points) to 52 s (30 atoms, 36 k-points) on 4 vCPUs (Intel Xeon), summing to 2.2 min.", "r²SCAN relaxation in a fixed cell, 10 runs (cell with vacuum): from 41 s (45 atoms, 9 k-points, 6 steps) to 4.9 min (150 atoms, 3 k-points, 12 steps) on 16 vCPUs, summing to 18 min.", "r²SCAN single point with band energies, 5 runs (cell with vacuum): from 3.4 min (75 atoms, 16 k-points, bands at 26 k-points) to 15 min (150 atoms, 6 k-points, bands at 17 k-points) on 16 vCPUs, summing to 30 min.", "r²SCAN single point with band energies (15 atoms, 36 k-points, bands at 1 k-point): 8 s on 4 vCPUs (Intel Xeon).", "HSE06 single point with band energies (15 atoms, 36 k-points, bands at 4 k-points): 25 s on 16 vCPUs (Intel Xeon).", "HSE06 single point, 5 runs (cell with vacuum): from 1.9 min (45 atoms, 9 k-points) to 5.9 min (90 atoms, 4 k-points) on 16 vCPUs (Intel Xeon), summing to 19 min.", "r²SCAN single point (15 atoms, 96 k-points): 22 s on 4 vCPUs (Intel Xeon Platinum 8259CL).", "Together these used 31 vCPU-hours.", "These runs were for 5 cuts of its faces together."]}}